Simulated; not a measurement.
{"material": "amorphous La₀.₉Be₀.₁O₁.₄₅ on 4H-SiC", "family": "amorphous insulators on GaN and silicon carbide", "design": {"channel": "4H-SiC", "host": "La", "guest": "Be", "share": 0.1, "nitrogen": 0}, "what": "one cell of amorphous La₀.₉Be₀.₁O₁.₄₅", "formula": "Be4La34O55", "method": "Quenched from the melt with the learned potential PET-MAD, which also gave the vibrations, and relaxed with its cell in r²SCAN (our DFT code). The gap with vibrations is from one snapshot, so its difference from the gap at rest is noisy. A gap is at Γ. It passes over one filled level for every 20 anions, and up to as many empty ones that are spread over fewer than ten atoms. The optical permittivity is from r²SCAN in VASP.", "check_against_measurements": {"summary": "Barriers for holes were compared with 18 photoemission values from three groups, mostly of simple oxides on GaN. A change of insulator within one group's values was 0.63 eV off, against 1.03 eV for predicting no change, but among the metal oxides alone it was hardly better than predicting no change. Barriers for electrons failed the same check (1.6 eV off, no better than no change), and oxynitrides, the interface's own dipole and the other properties are unchecked.", "properties": {"barrier for holes": {"bar": "missed, with an error in a change of 0.63 eV, where 0.5 was allowed and predicting no change gives 1.03", "least_change_taken_as_resolved": "0.65 eV"}}, "failed": {"barrier for electrons": "an error in a change of 1.63 eV, against a bar of 0.50 and 1.60 for predicting no change"}}, "known_limit": "Against 12 measured cases on GaN and SiC, ten of this method's conduction edges were within about 0.8 eV, as often high as low. MgO's was about 3 eV too low, and that of an oxide of Al and Ti 1.5 eV too high. So a change in the barrier for electrons between insulators was no better than predicting none.", "caveats": ["By our own rule, a cell is partly crystallised if its cations' strongest Bragg peak is over half a perfect crystal's. Glassy ones have 0.15 to 0.4 of it, and some lie between.", "The hybrid's gaps of these glasses can miss those of real films by about 2 eV either way. Silica's is 9.9 eV against a measured 8.9 (Afanas'ev and Stesmans, 2000), and MgO's barriers on GaN are 2.3 eV for holes and 0.1 for electrons, against a measured 1.2 and 2.8 (Supardan and colleagues, 2019)."], "quench_ps": 13.8, "partly_crystallised": true, "density_g_cm3": 6.096, "optical_permittivity_zz": 4.254, "gap_ev": {"r2scan": 3.999, "hse06": 5.029, "dielectric_dependent_pbe0": 5.638, "dielectric_dependent_pbe0_with_vibrations": 5.24}, "cations": {"Be": {"anions_around": 3.75, "median_bond_angstrom": 1.625}, "La": {"anions_around": 6.382, "median_bond_angstrom": 2.454}}, "largest_force_left_ev_angstrom": 0.023, "structure_from_learned_potential": {"lattice_angstrom": [[11.515, 0.0, 0.0], [0.0, 11.515, 0.0], [0.0, 0.0, 11.515]], "sites_fractional": [["La", 0.9904, 0.6934, 0.7141], ["La", 0.0713, 0.9987, 0.5271], ["O", 0.2024, 0.7239, 0.7503], ["Be", 0.3749, 0.4759, 0.5607], ["O", 0.66, 0.0991, 0.2569], ["O", 0.7587, 0.7094, 0.2294], ["O", 0.9576, 0.9079, 0.6862], ["La", 0.3119, 0.1607, 0.6977], ["O", 0.7335, 0.1265, 0.8781], ["La", 0.2903, 0.4315, 0.1107], ["O", 0.6591, 0.3853, 0.0913], ["O", 0.999, 0.7828, 0.1808], ["La", 0.7889, 0.2164, 0.6911], ["La", 0.3501, 0.8313, 0.6477], ["O", 0.825, 0.624, 0.8315], ["O", 0.6106, 0.677, 0.9946], ["O", 0.232, 0.8678, 0.0752], ["O", 0.4428, 0.4514, 0.2479], ["O", 0.85, 0.6959, 0.5591], ["O", 0.2158, 0.6285, 0.2258], ["Be", 0.5248, 0.0942, 0.1972], ["O", 0.8028, 0.3567, 0.3266], ["La", 0.8289, 0.7338, 0.0209], ["O", 0.6468, 0.2321, 0.4862], ["La", 0.7623, 0.1706, 0.0766], ["O", 0.5673, 0.7851, 0.6429], ["La", 0.664, 0.8902, 0.2157], ["O", 0.2137, 0.9747, 0.6736], ["O", 0.7273, 0.8466, 0.8295], ["La", 0.6365, 0.664, 0.79], ["Be", 0.863, 0.427, 0.4278], ["La", 0.257, 0.8265, 0.3026], ["La", 0.8945, 0.4451, 0.8863], ["La", 0.5811, 0.3061, 0.2888], ["O", 0.6902, 0.3845, 0.7749], ["O", 0.1607, 0.3785, 0.2883], ["La", 0.6251, 0.567, 0.1768], ["O", 0.3901, 0.8659, 0.4491], ["O", 0.1838, 0.1863, 0.5326], ["La", 0.418, 0.7732, 0.0391], ["La", 0.0933, 0.2348, 0.9561], ["La", 0.826, 0.1501, 0.3906], ["O", 0.4414, 0.1404, 0.3057], ["O", 0.3038, 0.6166, 0.9843], ["O", 0.3992, 0.8841, 0.8643], ["La", 0.0487, 0.3394, 0.6069], ["O", 0.0535, 0.5015, 0.7607], ["O", 0.3759, 0.5831, 0.4522], ["O", 0.2414, 0.4461, 0.5973], ["O", 0.503, 0.7348, 0.2322], ["O", 0.9041, 0.2957, 0.0237], ["La", 0.9674, 0.3928, 0.1967], ["La", 0.5341, 0.0503, 0.4715], ["La", 0.1102, 0.6621, 0.0587], ["O", 0.5269, 0.1952, 0.0977], ["O", 0.4691, 0.1572, 0.8498], ["O", 0.9393, 0.1572, 0.5542], ["O", 0.0005, 0.7895, 0.9121], ["O", 0.69, 0.0477, 0.6389], ["La", 0.2681, 0.5273, 0.7944], ["La", 0.776, 0.8763, 0.5795], ["La", 0.6219, 0.4168, 0.5705], ["La", 0.8796, 0.9755, 0.8643], ["La", 0.5737, 0.9913, 0.7997], ["O", 0.1225, 0.752, 0.4367], ["O", 0.16, 0.0093, 0.3262], ["O", 0.2345, 0.2118, 0.1161], ["O", 0.0316, 0.0408, 0.9776], ["O", 0.9294, 0.1639, 0.2216], ["O", 0.8997, 0.9371, 0.4058], ["O", 0.4418, 0.0259, 0.6427], ["O", 0.8467, 0.3891, 0.5555], ["La", 0.1788, 0.5456, 0.4069], ["La", 0.9231, 0.7202, 0.3618], ["Be", 0.4518, 0.4861, 0.3833], ["La", 0.3643, 0.0921, 0.021], ["O", 0.4594, 0.5172, 0.6708], ["O", 0.4395, 0.377, 0.4743], ["O", 0.4937, 0.971, 0.1346], ["O", 0.6452, 0.8932, 0.4164], ["O", 0.5981, 0.5237, 0.3931], ["O", 0.3549, 0.3774, 0.9171], ["La", 0.0161, 0.9819, 0.172], ["La", 0.5495, 0.3251, 0.9217], ["O", 0.1081, 0.4385, 0.0272], ["La", 0.1729, 0.9086, 0.8696], ["O", 0.2289, 0.1133, 0.867], ["La", 0.2448, 0.1988, 0.3319], ["La", 0.5365, 0.7175, 0.4396], ["O", 0.909, 0.558, 0.0683], ["O", 0.9753, 0.2648, 0.7785], ["O", 0.965, 0.5088, 0.3877], ["O", 0.8127, 0.9523, 0.0754]]}, "structure_after_r2scan": {"lattice_angstrom": [[11.868, -0.404, -0.508], [-0.404, 11.513, -0.094], [-0.508, -0.094, 11.278]], "sites_fractional": [["La", 0.991, 0.688, 0.7129], ["La", 0.0502, 0.0082, 0.5305], ["O", 0.1942, 0.7314, 0.7593], ["Be", 0.3829, 0.4624, 0.6107], ["O", 0.6721, 0.0915, 0.2709], ["O", 0.7947, 0.714, 0.2087], ["O", 0.9609, 0.9182, 0.696], ["La", 0.3204, 0.1552, 0.6995], ["O", 0.7388, 0.1191, 0.8656], ["La", 0.3094, 0.4487, 0.1219], ["O", 0.5061, 0.4265, 0.1058], ["O", 0.0631, 0.8126, 0.1857], ["La", 0.7741, 0.2074, 0.6806], ["La", 0.315, 0.8249, 0.6219], ["O", 0.8209, 0.6197, 0.8026], ["O", 0.6377, 0.6371, 0.9855], ["O", 0.2863, 0.8947, 0.0477], ["O", 0.3548, 0.3925, 0.3244], ["O", 0.8963, 0.7254, 0.5316], ["O", 0.2299, 0.6286, 0.2387], ["Be", 0.5534, 0.0779, 0.1926], ["O", 0.7822, 0.4018, 0.3095], ["La", 0.8297, 0.7352, 0.9938], ["O", 0.6527, 0.2387, 0.4798], ["La", 0.7408, 0.1719, 0.0635], ["O", 0.6364, 0.6659, 0.5826], ["La", 0.7037, 0.8875, 0.2287], ["O", 0.2091, 0.9702, 0.6696], ["O", 0.7213, 0.8462, 0.8086], ["La", 0.5991, 0.6611, 0.7838], ["Be", 0.869, 0.4579, 0.4127], ["La", 0.2461, 0.8536, 0.2916], ["La", 0.8744, 0.4447, 0.8751], ["La", 0.5429, 0.2995, 0.2902], ["O", 0.6903, 0.3756, 0.7583], ["O", 0.0996, 0.3517, 0.3603], ["La", 0.6622, 0.553, 0.175], ["O", 0.3998, 0.8567, 0.4365], ["O", 0.1675, 0.1849, 0.5558], ["La", 0.444, 0.7755, 0.0297], ["La", 0.1214, 0.2478, 0.9484], ["La", 0.8215, 0.199, 0.3802], ["O", 0.4471, 0.1051, 0.2796], ["O", 0.3055, 0.6201, 0.9995], ["O", 0.4645, 0.8049, 0.8142], ["La", 0.0479, 0.3369, 0.6097], ["O", 0.053, 0.501, 0.7641], ["O", 0.3838, 0.5677, 0.5002], ["O", 0.2426, 0.4365, 0.6153], ["O", 0.5478, 0.7177, 0.2063], ["O", 0.7862, 0.3641, 0.0392], ["La", 0.9577, 0.4077, 0.1881], ["La", 0.5396, 0.0311, 0.4661], ["La", 0.1161, 0.6624, 0.0555], ["O", 0.5544, 0.1979, 0.1082], ["O", 0.4761, 0.166, 0.8582], ["O", 0.9224, 0.1564, 0.5528], ["O", 0.0048, 0.788, 0.9128], ["O", 0.6808, 0.0251, 0.6328], ["La", 0.2573, 0.5353, 0.8046], ["La", 0.7651, 0.8422, 0.5916], ["La", 0.6561, 0.4485, 0.5655], ["La", 0.8824, 0.9904, 0.8602], ["La", 0.5725, 0.9918, 0.8023], ["O", 0.1619, 0.7591, 0.4548], ["O", 0.1546, 0.0221, 0.3386], ["O", 0.2428, 0.2226, 0.1342], ["O", 0.0416, 0.0553, 0.9789], ["O", 0.912, 0.1972, 0.1949], ["O", 0.8991, 0.9482, 0.3507], ["O", 0.4381, 0.0158, 0.6382], ["O", 0.8616, 0.4007, 0.5357], ["La", 0.192, 0.5429, 0.4163], ["La", 0.9575, 0.7365, 0.3474], ["Be", 0.4331, 0.4548, 0.4319], ["La", 0.3688, 0.1026, 0.0477], ["O", 0.4473, 0.5036, 0.744], ["O", 0.4553, 0.371, 0.5435], ["O", 0.5381, 0.9669, 0.1015], ["O", 0.6428, 0.8716, 0.4218], ["O", 0.5586, 0.4966, 0.376], ["O", 0.3128, 0.3622, 0.9151], ["La", 0.0009, 0.0105, 0.179], ["La", 0.5169, 0.3602, 0.9037], ["O", 0.1058, 0.4281, 0.0529], ["La", 0.1598, 0.9177, 0.8671], ["O", 0.2409, 0.1117, 0.8747], ["La", 0.2318, 0.2218, 0.3524], ["La", 0.515, 0.6996, 0.4084], ["O", 0.9318, 0.5764, 0.0543], ["O", 0.959, 0.2636, 0.7936], ["O", 0.9693, 0.5346, 0.3692], ["O", 0.8243, 0.9493, 0.0644]]}, "run_times": ["r²SCAN and HSE06 on the channel's crystal in our DFT code (8 atoms): 8 s on 16 vCPUs (Intel Xeon).", "melt, quench and vibrations of the glass with PET-MAD, 6 runs (93 atoms): 639 to 1,946 s each on 4 vCPUs (AMD EPYC, Intel Xeon).", "r²SCAN relaxation of the glass in our DFT code, 6 runs (93 atoms): 213 to 962 s each on 16 vCPUs (AMD EPYC).", "levels of the glass in our DFT code, once with HSE06 and twice with dielectric-dependent PBE0, 6 runs (93 atoms): 287 to 859 s each on 16 vCPUs (AMD EPYC, Intel Xeon).", "melt and quench of the insulator on the channel with PET-MAD, 10 runs (268 atoms): 669 to 3,653 s each on 16 vCPUs (AMD EPYC, Intel Xeon).", "r²SCAN relaxation of the stack in our DFT code, 10 runs (364 atoms): 246 to 548 s each on 16 vCPUs (AMD EPYC, Intel Xeon)."]}